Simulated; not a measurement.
{"formula": "RbNa2Pu2O7", "space_group": "Cmcm", "property": "effective masses", "method": {"name": "r²SCAN without spin–orbit coupling or phonons, as the bare bands' conductivity masses, averaged over each edge's carriers at 300 K", "program": "The DFT code and BoltzTraP2 26.3.1"}, "notes": ["A carrier's mass is the harmonic mean over directions.", "The distance to the next band is the least at one k-point, among the states within 0.1 eV of the edge.", "A density-of-states mass is that of one band with both spins which would hold as many carriers.", "The moments are held in their order, which a real crystal may have lost at 300 K. Another order, even of nearly the same energy, can halve or double a heavy mass.", "In reality an actinide's 5f bands are much changed by spin–orbit coupling and by correlation, which are left out, so the figures for any edge that is made of them are only a rough guide.", "Coordinates of k are in the reciprocal axes of the conventional cell.", "The remaining notes are on the crystal's structure and ground state.", "A partly filled 5f shell has several states in r²SCAN, and a calculation can end in one that is up to 0.1 eV per atom above the lowest, with another gap and another ranking of the magnetic orders. An order of the 5f electrons can distort a crystal far more here than it really does: in our tests it strained a cubic one by 3.5%.", "r²SCAN puts the filled 5f levels of plutonium too high and the empty ones too low, so the real gap may be much wider than r²SCAN's, as it was by 1.5 to 2 eV in our tests of three dioxides.", "r²SCAN can choose the wrong magnetic order, or give one to a crystal that really has none."], "caution": "Some of these results are doubtful; see the notes after them.", "values": {"electron_mass_mₑ": 4.2, "electron_masses_by_direction_mₑ": {"along a": 2.3, "along b": 4.6, "along c": 15}, "electron_density_of_states_mass_mₑ": 3.2, "effective_density_of_conduction_states_at_300_K_per_cm3": 1.4e+20, "conduction_bottom_at": "zone-boundary point k = (0, 1, 0)", "distance_to_the_next_conduction_band_of_its_spin_eV": 0.0, "distance_to_the_conduction_bottom_of_the_other_spin_eV": 0.74, "hole_mass_mₑ": 4.9, "hole_masses_by_direction_mₑ": {"along a": 2.1, "along c": 11, "along b": 23}, "hole_density_of_states_mass_mₑ": 5.2, "effective_density_of_valence_states_at_300_K_per_cm3": 3e+20, "valence_top_at": "near k = (0, 1, 0.35)", "distance_to_the_next_valence_band_of_its_spin_eV": 0.0, "distance_to_the_valence_top_of_the_other_spin_eV": 1.12}, "structure": {"cell": {"a": 6.11, "b": 19.529, "c": 6.122}, "sites": [["Rb", "4c", 0, 0.2495, 0.25], ["Na", "8e", 0.2435, 0, 0], ["Pu", "4c", 0, 0.6397, 0.25], ["Pu", "4c", 0, 0.8622, 0.25], ["O", "4c", 0, 0.5425, 0.25], ["O", "4c", 0, 0.7378, 0.25], ["O", "4c", 0, 0.9657, 0.25], ["O", "16h", 0.2348, 0.1394, 0.5142]], "relaxed_in": "r²SCAN", "starting_structure": "a calculated one from the Alexandria database"}, "ground_state": {"method": "r²SCAN", "program": "dft", "energy_above_hull_meV_per_atom": 83, "magnetic_order": "ferromagnetic", "kind_of_order_is_decided_in_this_method": false}, "notes_on_the_results": {"notes": ["HSE06 puts the conduction bottom near k = (0, 1, 0.23), so the electrons' masses may differ from these.", "HSE06 puts the valence top near k = (0, 1, 0.23), so the holes' masses may differ from these.", "The gap of these bands, 0.63 eV, is well under HSE06's, 2.23, so their edges may be other states than the real ones, or have other shapes.", "The remaining notes are on the crystal's structure and ground state.", "The crystal's relaxation began in space group I4/mmm with 12 atoms in the primitive cell, and didn't keep that symmetry.", "The ground state's moments on plutonium are the spins alone, without the orbital moments that spin–orbit coupling brings. The real moments on plutonium, and their order, may be quite different, or they may vanish.", "The magnetic order is undecided, since an order that lay near or below parallel spins in rougher runs has no final run on this structure."], "on_the_method": {"known_error": "We have no test on magnets or on bands as narrow as its electrons' and holes', whose masses depend strongly on the functional, and whose real carriers often hop as small polarons."}}, "run_times": {"this_property": ["r²SCAN single point with band energies, 6 runs (24 atoms, 100 k-points, spin-polarised): from 60 s (bands at 40 k-points) to 4.8 min (bands at 320 k-points) on 16 vCPUs, summing to 15 min.", "BoltzTraP2, band interpolation and Boltzmann transport (24 atoms, 14 bands, 245 irreducible k-points): 5 s on 4 vCPUs (AMD EPYC).", "Together these used 4.1 vCPU-hours."]}}